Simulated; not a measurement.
{"formula": "CsHgAuSe2", "space_group": "Cmme", "property": "refractive index and optical absorption", "method": {"name": "r²SCAN+rVV10 by independent particles, moved to HSE06's gap, without excitons, local fields, phonons or spin–orbit coupling", "program": "dft", "known_error": "In our tests on 54 crystals with direct gaps over 1.2 eV, it missed the refractive index measured below the gap by 3% on average, while Abbe numbers were about a quarter too high, and absorption near the edge was often only half the measured."}, "notes": ["If p, d or f levels of Hg and Au form a band edge, spin–orbit coupling mixes them, which can shrink the spread between polarisations.", "The onsets share the error of HSE06's gap. In our tests on 150 semiconductors to which it gave 1 to 4 eV, HSE06 missed the measured gap by 0.3 eV on average, and was up to about 1 eV too narrow in ionic ones.", "Coordinates of k are in the reciprocal axes of the conventional cell.", "The remaining notes are on the crystal's structure and ground state.", "The gap in r²SCAN+rVV10 is typically 20 to 30% too narrow, by our tests."], "values": {"refractive_index_at_long_wavelengths": 2.54, "electronic_permittivity": 6.43, "refractive_index_at_589_nm": 2.85, "refractive_index_at_589_nm_by_polarisation": {"along a": 2.81, "along b": 2.86, "along c": 2.88}, "birefringence_at_long_wavelengths": 0.075, "birefringence_at_589_nm": 0.069, "abbe_number": null, "onset_of_direct_absorption_at_1_per_μm_eV": 2.35, "onset_above_band_gap_eV": 0.31, "onset_of_direct_absorption_at_10_per_μm_eV": 2.83, "direct_absorption_at_589_nm_per_μm": 0, "efficiency_of_an_ideal_solar_cell_0.5_μm_thick_by_direct_absorption_percent": 12.8}, "structure": {"cell": {"a": 6.727, "b": 13.85, "c": 6.566}, "sites": [["Cs", "4g", 0, 0.25, 0.265], ["Hg", "4a", 0.25, 0, 0], ["Au", "4d", 0, 0, 0.5], ["Se", "8m", 0, 0.114, 0.7799]], "relaxed_in": "r²SCAN+rVV10", "starting_structure": "a calculated one, made by putting other elements into a structure from the Materials Project or the Crystallography Open Database and relaxing it with the learned potential PET-OMat"}, "ground_state": {"method": "r²SCAN+rVV10", "program": "dft", "energy_above_hull_meV_per_atom": 1, "magnetic_order": "none"}, "notes_on_the_results": {"notes": ["Every transition is moved up by 0.55 eV, which makes the least direct gap 2.32 eV, as in HSE06. The band gap in HSE06 is 2.04 eV, and without phonons nothing is absorbed between the two.", "The transition across r²SCAN+rVV10's least direct gap, at the zone-boundary point k = (0, 0, 0.5), is allowed: its Kane energy 2|p|²/m is 1.31 eV, as a mean over polarisations (0.00 along a, 3.9 along b and 0.00 along c).", "Some polarisation reaches 1 per μm at 2.32 eV, and at 2.89 eV all of them do, a spread of 0.56 eV. By axis, it is first reached at 2.61 eV along a, 2.32 eV along b and 2.89 eV along c.", "Up to 9 eV, the mean ε₂, smoothed by 0.1 eV, has peaks of 8.3 at 3.2 eV and 9.6 at 6.1 eV.", "The mean index rises by 0.4062 from 656 to 486 nm, for an Abbe number of 4.6, which doesn't count, since the crystal absorbs at or near those wavelengths.", "Sunlight (AM1.5G) offers 13.8 mA/cm² above the band gap of 2.04 eV, of which a film 500 nm thick on a mirror, with no reflection at its front, absorbs 8.1 by direct transitions. With only the radiative loss of a perfect absorber with that gap, a film's efficiency would be 12.8%."]}, "run_times": {"this_property": ["HSE06 single point with band energies (10 atoms, 36 k-points, bands at 5 k-points): 16 s on 16 vCPUs (AMD EPYC).", "r²SCAN+rVV10 single point with independent-particle optics (10 atoms, 72 k-points, 36-point k-mesh for the optics, 134 bands, k·p interpolation between the k-points): 76 s on 4 vCPUs (Intel Xeon).", "r²SCAN+rVV10 single point with independent-particle optics (10 atoms, 72 k-points, 1 k-point for the optics, 20 empty bands): 39 s on 4 vCPUs (Intel Xeon).", "Together these used 12 vCPU-minutes."]}}